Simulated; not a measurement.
{"formula": "Pb3ZrTi2O9", "space_group": "Pmm2", "property": "point defect", "of": {"defect": "Nb on Ti's site"}, "method": {"name": "HSE06 supercell at one k-point, with the atoms held where r²SCAN left them after a search in PBEsol, and corrected for its size", "program": "VASP 6.6.1, with our DFT code for the band gap and the permittivities, and pydefect 0.10.1 for the correction"}, "notes": ["Charges from +1 to −1 were calculated, in a supercell of 90 atoms whose images lie 9.6 Å apart. There, at one mean-value k-point, away from Γ, VASP relaxed ten defect structures with PBEsol, and then, with r²SCAN, the best at each charge that the defect held. A relaxation stops, often at its first step in the second functional, once it is predicted to gain under 4 meV more in the first or 8 meV in the second, and that gain is counted. One that runs out of steps may have up to 50 meV left. The size correction (after Kumagai and Oba) uses a static permittivity of 18 to 131 by axis.", "Only the nearest neighbours are listed, so longer bonds may be left out.", "In such a compound of Pb and Ti, HSE06's gap may be too wide as well as too narrow, and the levels' depths err with it.", "The remaining notes are on the crystal's structure and ground state.", "The gap in r²SCAN is typically 20 to 30% too narrow, by our tests."], "caution": "Some of these results are doubtful; see the notes after them.", "structure": {"cell": {"a": 3.965, "b": 11.792, "c": 4.367}, "sites": [["Pb", "1a", 0, 0, 0], ["Pb", "2g", 0, 0.3251, 0.0011], ["Zr", "1d", 0.5, 0.5, 0.5586], ["Ti", "2h", 0.5, 0.1622, 0.5511], ["O", "1b", 0, 0.5, 0.6613], ["O", "1c", 0.5, 0, 0.6529], ["O", "1d", 0.5, 0.5, 0.1114], ["O", "2g", 0, 0.1625, 0.6438], ["O", "2h", 0.5, 0.163, 0.1517], ["O", "2h", 0.5, 0.3231, 0.6486]], "relaxed_in": "r²SCAN", "starting_structure": "a calculated one from the Materials Project"}, "values": {"host_band_gap_eV": 3.39, "stable_charges": null, "transition_levels": [{"charges": "+1/0", "above_valence_band_eV": null, "below_conduction_band_eV": null}]}, "ground_state": {"method": "r²SCAN", "program": "our DFT code", "energy_above_hull_meV_per_atom": 23, "magnetic_order": "none"}, "notes_on_the_results": {"notes": ["VASP then ran HSE06 on three of the defect's structures and on the perfect cell, with the atoms held. Those are the states that were stable in r²SCAN or might become so, with any other spin that lay lowest in PBEsol but that neither of the two could hold, and the hybrid hasn't tested any other charge. The valence-band top is the perfect cell's highest level, moved by r²SCAN's step from its k-point to the true top, and the gap of 3.4 eV is HSE06's by our DFT code. These values leave out spin–orbit coupling, which narrows the ground state's gap by 0.02 eV.", "The study in r²SCAN has these doubts. An electron traps itself beside it by 0.32 eV, and in the perfect crystal by 0.26 eV, so the defect hardly binds it, and the energy and levels at a charge of 0 aren't counted. The hybrid ran only on its structures, so a level beside a charge of 0 isn't settled here either.", "As the Fermi level rises through the gap, the defect's charge seems to go from +1 to 0. (+1/0) isn't settled, and came out 2.98 eV above the valence-band top and 0.41 eV below the conduction-band bottom. No negative state was found to be stable in the gap (but no starting structure put a second electron into the first one's distortion).", "Counting from the valence-band top, the study from r²SCAN's energies, in the same gap, has (+1/0) at 3.07 eV. That study's energy at a charge of 0 isn't plain r²SCAN's, whose self-interaction tends to spread a carrier. The trapped electron's energy is taken from its orbital, as calculated in the same structure without that carrier. Not all of that study's levels are settled.", "At a charge of +1, it has 5 O at 1.84 to 2.03 Å, where Ti had 5 O at 1.74 to 2.02 Å. At a charge of 0, with one unpaired electron and 68% of the atoms' spin on one Nb, it has 5 O at 1.84 to 2.08 Å, where Ti had 5 O at 1.74 to 2.02 Å.", "With self-interaction taken out, the study in r²SCAN traps an electron 0.32 eV from the conduction-band bottom, at a charge of 0. Methods can differ by half an eV or more on such a carrier, even on one structure.", "Where Nb has a partly filled d or f shell, its levels are less sure, since its structures and spins come from semilocal functionals, and a hybrid too can misplace such a shell. At a charge of −1 the extra electrons spread widely from each of the search's usual starting structures that settled in PBEsol, whose conduction band lies too low. So four distorted starting structures were relaxed again at a k-point where that band lies 0.12 eV higher. None gave a settled structure with those electrons localised in the gap. A DX centre isn't ruled out.", "Another form of this crystal is 2 meV per atom lower, so this one may be unstable to a distortion that this supercell can't hold."], "on_the_method": {"known_error": "Twenty donors' levels were 0.13 eV from measured ones on average, but the eight deeper than 0.1 eV were 0.3 off and the worst 1.2."}}, "run_times": {"this_property": ["Our DFT code, r²SCAN single point (15 atoms, 50 k-points): 11 s on 4 vCPUs (AMD EPYC).", "Our DFT code, HSE06 single point with band energies (15 atoms, 50 k-points, bands at 5 k-points): 1.9 min on 16 vCPUs (AMD EPYC).", "Our DFT code, r²SCAN single point with band energies (15 atoms, 96 k-points, bands at 4 k-points): 15 s on 4 vCPUs (AMD EPYC).", "Our DFT code, r²SCAN DFPT Γ-point phonons, permittivity and Born charges with their ground state (15 atoms, 72 k-points, further k-points of its own for the field's response): 53 s on 16 vCPUs (AMD EPYC).", "Our DFT code, r²SCAN DFPT Γ-point phonons with their ground state (15 atoms, 288 k-points): 2.2 min on 16 vCPUs (AMD EPYC).", "pydefect, finite-size charge corrections, 20 runs: 2 to 6 s each on 4 vCPUs (AMD EPYC), summing to 74 s.", "Its runs, timed or not, include those on the perfect crystal, and the semilocal search for the defect's structures."]}}